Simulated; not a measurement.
{"series": "the Si 2p line of Si that is bonded to three O and one C at an interface, from that of the 4H-SiC there, by the stack", "what_changes": "the stack, and the atom's own place and strain", "about": "These values are gathered from the members' own records, and the series may have further members that aren't given here. A pair of members is compared in the methods that have both. The methods disagree on it if two put it in opposite orders, each by more than any stated margin, and it's otherwise too close to tell if one is within that margin. Signs are counted likewise. A percentage is null where the mean size is within the margin. Agreement between methods doesn't show that they're right.", "quantities": [{"quantity": "its shift, in eV", "methods_and_checks": ["XPS binding energies by ΔSCF in VASP 6.6.1, with plane waves to 420 eV and PAW potentials, in the screened hybrid HSE06, the meta-GGA r²SCAN and the GGA PBEsol, each self-consistent. A binding energy is the total energy with one core electron taken from one atom, less the ground state's, with the atoms held. The valence electrons relax about the hole. The hole is spherical and has no spin, and the other core electrons are frozen, so there are no multiplets, spin–orbit splittings, satellites or widths. The structures were relaxed beforehand in our DFT code's HSE06. The runs have the one k-point (¼, ¼, ¼). The electron leaves the cell, and the hole's periodic images are removed by this study's own solution of Komsa and Pasquarello's model, with the layers' calculated optical permittivities. That leaves a lone hole at its nearest interface, with the thick layer on each side going on for ever, and with any layer of under 8.5 Å between them as it is. No layer has free carriers. Each binding energy is calculated as a difference from the same line in a gas, and put on an absolute scale by the measured Si 2p at 107.3 eV in SiH₄ (as given in Ozaki, arXiv:1607.05544, 2016). A shift uses no measured value. The valence edge of 4H-SiC is its bulk's, at the layer's middle in the clean stack, in each functional's own bands, and a crystal's includes spin–orbit coupling. Its distance from this cell's last filled level is our DFT code's, with r²SCAN's for PBEsol. A measurement from the Fermi level is higher by that level's height over the edge. Against measurements, this study's HSE06 values (r²SCAN's at metals) were off on average by 0.32 eV (28.4%) in 55 shifts of atoms at interfaces or defects (with the right sign in 50 of the 51 of 0.3 eV or more), 0.33 eV (12.1%) in 16 shifts between layers (with the right sign in 16 of the 16 of 0.3 eV or more) and 0.42 eV (42% of a typical shift of 1 eV) in 38 lines counted from another element's or from a metal's Fermi level. Our marks are 25% with nine right signs in ten for each of the first two groups, and 0.5 eV for the third. By those, the first misses. Without GeO₂'s values, whose miss led us to change Ge's PAW file, the first group was 0.29 eV (26.6%) off, and the first misses. 49 more measured values have no calculated one. A measured peak's assignment to a bonding is itself often inferred, and some were measured on another shell, as Ga's and Ge's 3d. Of the shifts in the first two groups, Si's 36 were 0.20 eV (10.8%) off. As a test of the frozen core, HSE06's shifts between gas molecules were set against all-electron ΔSCF in PySCF: Si 2p was, on average over 5 shifts, 0.26 eV (12%) too large. Each value is one atom's, in one small model, and atoms of one bonding differ by a few tenths of an eV in a glass. The core is frozen but for the hole."], "members": [{"member": "Si176 in a stack of nitrided SiO₂ on 4H-SiC(11-20), 0.7 Å into the amorphous SiO₂ from interface 2", "HSE06": 1.95, "r²SCAN": 1.99, "PBEsol": 1.82}, {"member": "Si180 in a stack of SiO₂ on 4H-SiC(11-20), 0.6 Å into the amorphous SiO₂ from interface 2", "HSE06": 1.7, "r²SCAN": 1.75, "PBEsol": 1.58}, {"member": "Si193 in a stack of SiO₂ on 4H-SiC(1-100), 0.5 Å into the amorphous SiO₂ from interface 2", "HSE06": 1.62, "r²SCAN": 1.67, "PBEsol": 1.51}, {"member": "Si199 in a stack of SiO₂ on the polar faces of 4H-SiC (model 3), 1.3 Å into the amorphous SiO₂ from interface 2", "HSE06": 1.8, "r²SCAN": 1.83, "PBEsol": 1.69}, {"member": "Si203 in a stack of SiO₂ on the polar faces of 4H-SiC (model 2), 1.2 Å into the amorphous SiO₂ from interface 2", "note": "The disorder of so small a cell leaves a built-in field of about 0.6 V/nm in the film, in HSE06, which shifts its levels with depth.", "HSE06": 1.85, "r²SCAN": 1.88, "PBEsol": 1.74}, {"member": "Si203 in a stack of nitrided SiO₂ on the polar faces of 4H-SiC, 1.1 Å into the amorphous SiO₂ from interface 2", "HSE06": 2.02, "r²SCAN": 2.05, "PBEsol": 1.89}, {"member": "Si209 in a stack of SiO₂ on the polar faces of 4H-SiC, 1.2 Å into the amorphous SiO₂ from interface 2", "HSE06": 1.75, "r²SCAN": 1.78, "PBEsol": 1.64}, {"member": "Si213 in a stack of SiO₂ on the polar faces of 4H-SiC (model 4), 0.9 Å into the amorphous SiO₂ from interface 2", "HSE06": 1.82, "r²SCAN": 1.85, "PBEsol": 1.71}], "agreement": {"margin": 0.1, "all methods": {"on_each_member's_sign": {"agree": 8, "disagree": 0}, "on_each_pair's_order": {"agree": 16, "disagree": 0, "too_close_to_tell": 12}}, "r²SCAN against HSE06": {"on_each_member's_sign": {"agree": 8, "disagree": 0}, "on_each_pair's_order": {"agree": 16, "disagree": 0, "too_close_to_tell": 12}, "mean_difference": 0.0362, "mean_absolute_difference_as_percent_of_the_mean_size": 2.0, "mean_absolute_difference_in_changes_between_members_as_percent_of_their_mean_size": 6.2}, "PBEsol against HSE06": {"on_each_member's_sign": {"agree": 8, "disagree": 0}, "on_each_pair's_order": {"agree": 17, "disagree": 0, "too_close_to_tell": 11}, "mean_difference": -0.116, "mean_absolute_difference_as_percent_of_the_mean_size": 6.4, "mean_absolute_difference_in_changes_between_members_as_percent_of_their_mean_size": 6.2}}}]}